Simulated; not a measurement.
{"material": "amorphous SiO₂/largely crystalline HfO₂ with an oxide layer of 75% Nd and 25% Dy", "family": "dipole layers between amorphous silica and largely crystalline hafnia", "design": {"dopant": "Dy", "codopant": "Nd", "share": 75}, "added_cations_1e14_per_cm2": {"Dy": 1.81, "Nd": 5.44}, "method": "Learned potentials made this structure. NEP89 quenched the two films, and PET-MAD relaxed them, and then, with every mass set to 25 u, melted the middle of the stack at 5000 K, held it at 3200 K for 4.5 ps, cooled it to 1400 K in 9 ps and then to 100 K, and relaxed it. r²SCAN in our DFT code at 500 eV (PAW, Γ point, dipole correction) then relaxed it for up to 12 steps, towards 0.12 eV/Å. Atoms tagged 0 stayed where the potentials put them, and those tagged 2 moved as one body. The undoped stacks' and crystalline oxides' values were calculated beforehand in our DFT code, with the same PAW files. A threshold shift is the vacuum step of a blank, which is the same stack with a layer of HfO₂, less this stack's. The learned potential is poor for open 4f shells, so it melted Y in place of Dy, and only the DFT relaxation tells the two apart. There Dy is trivalent, with its 4f electrons held in the core, so their levels are left out of the gap. The learned potential is poor for open 4f shells, so it melted La in place of Nd, and only the DFT relaxation tells the two apart. There Nd is trivalent, with its 4f electrons held in the core, so their levels are left out of the gap.", "check_against_measurements": "This method missed its check: for six elements, differences between mean shifts were 0.32 V off, where 0.25 was allowed and predicting no change gives 0.44. That supports a large change's direction, and not its size. The other quantities are unchecked. Measured with Dy alone, in other stacks: about −0.25 V from a 1 nm cap, of which an unknown share reached the interface (Van Elshocht et al., Journal of Vacuum Science and Technology B 27, 209, 2009). No measured shift was compared for Nd.", "limits": "There is no silicon channel, gate metal or fixed charge, and the layer was put at the interface by hand. The potentials have no explicit long-range electrostatics. PET-MAD's energies favour large dipoles more than r²SCAN's do, so it probably exaggerates differences between layers. The slab's free faces can set its gap. The melt's height is fixed by an assumed volume for each oxide, which the added thickness mostly repeats.", "note": "This is one small glass. Its step scatters from glass to glass by 0.6 to 1.2 V, depending on the layer, so only the mean of many is a prediction. A state's shares are as our DFT code divides it among the atoms, and another division would give other shares.", "caution": "Some of these results are doubtful; see the notes after them.", "zero_of_the_shifts": "The blank only adds HfO₂ to HfO₂, which should shift nothing, yet its vacuum step lies 0.26 ± 0.05 V from that of the stack with no layer, for an unknown cause. So the zero of these shifts is unsure by about that much, and those from the blank were mostly more negative than the measured ones.", "threshold_shift_of_all_cells_V": {"mean": -0.584, "standard_error": 0.072, "cells": 128, "mean_from_the_stack_with_no_layer": -0.319}, "r2SCAN": {"vacuum_step_hafnia_less_silica_eV": -1.171, "slab_gap_eV": 4.0, "highest_filled_state_shares": {"O": 0.95, "Si": 0.0, "Hf": 0.02, "Nd": 0.02, "Dy": 0.01}, "lowest_empty_state_shares": {"O": 0.41, "Si": 0.0, "Hf": 0.58, "Nd": 0.0, "Dy": 0.0}, "threshold_shift_V": -0.422, "largest_force_left_eV_per_angstrom": 0.064, "dopants": {"Dy": {"effective_coordination_number": 4.59, "oxygen_bond_angstrom": 2.211, "share_of_its_oxygens_on_Si": 0.6, "share_of_its_oxygens_on_Hf": 0.6}, "Nd": {"effective_coordination_number": 5.6, "oxygen_bond_angstrom": 2.388, "share_of_its_oxygens_on_Si": 0.29, "share_of_its_oxygens_on_Hf": 0.68}}, "Si_O_Si_bridges": 43, "oxygens_on_one_Si": 10, "O_O_bonds": 0}, "structure_from_the_learned_potentials": {"cell_angstrom": [10.5, 10.5, 29.0], "elements": "O O O Si O O Si O O Si Si Si O O Si Si O Si O Si O Si Si Si O O Si O Si O O O Si Si O O Si O O Si O O Si O O O O O O O O O O Si O Si Si O O Si O O O O O O O O Si O O O O O O O Hf Hf Hf Hf Hf Hf O Hf O Hf O O O O Hf O Hf O O O Hf O O Hf O O O O O O Hf Hf O O O O Hf Hf O O O O O O O O O O Hf O O O O O Hf Hf Hf Hf O Hf O Hf O O O O O Hf Nd O O O Dy Nd O O Nd O O Dy O O Nd O O Nd O Nd", "tags": "10010000100000111011110111110010001010000100001011110011000110000111010121122221211111121222112222112211111121212121211121222121221122221212122111111111111111111111", "positions_angstrom": [[0.536, 9.59, 11.988], [1.394, 6.51, 7.263], [8.62, 4.161, 5.005], [0.489, 6.26, 10.729], [8.257, 10.079, 8.545], [5.277, 7.773, 5.477], [3.845, 8.242, 6.045], [9.301, 0.424, 6.444], [6.791, 10.446, 10.694], [4.896, 7.31, 8.756], [1.675, 0.043, 8.631], [8.517, 4.153, 8.133], [9.757, 8.275, 7.177], [2.667, 0.768, 7.594], [7.698, 0.792, 9.605], [7.278, 4.894, 11.02], [4.375, 2.32, 12.732], [6.628, 7.547, 6.331], [4.238, 5.983, 9.455], [1.765, 0.145, 11.773], [4.289, 2.396, 9.944], [8.077, 1.408, 14.388], [4.367, 3.67, 6.048], [7.231, 9.891, 12.119], [8.565, 9.04, 12.214], [0.242, 4.697, 10.735], [5.69, 7.542, 11.45], [10.326, 7.022, 12.051], [2.022, 5.938, 5.88], [6.277, 7.185, 7.898], [8.87, 1.369, 10.538], [3.202, 4.806, 5.914], [3.911, 0.792, 6.583], [8.727, 9.536, 7.095], [6.691, 2.021, 9.124], [3.847, 7.892, 7.649], [10.033, 8.532, 12.644], [3.892, 2.138, 5.625], [4.679, 3.568, 7.637], [0.535, 7.675, 7.983], [0.061, 2.708, 6.174], [5.945, 3.999, 11.182], [7.195, 4.681, 5.676], [7.486, 8.92, 6.263], [1.434, 8.998, 8.227], [0.747, 5.16, 5.163], [10.089, 8.32, 14.25], [3.81, 9.864, 5.802], [0.015, 7.063, 9.395], [8.301, 4.406, 12.201], [4.416, 6.714, 12.013], [1.307, 1.651, 12.219], [7.202, 4.192, 7.214], [10.064, 4.243, 5.825], [6.055, 8.768, 12.462], [3.508, 5.874, 10.93], [5.148, 2.332, 8.566], [7.341, 6.294, 5.614], [0.371, 0.977, 8.43], [4.528, 3.159, 11.385], [2.118, 0.133, 10.172], [2.702, 7.331, 5.291], [9.688, 4.899, 7.276], [8.979, 2.593, 8.25], [5.714, 4.137, 5.198], [2.082, 6.593, 10.931], [3.378, 4.352, 11.435], [8.082, 4.699, 9.605], [9.943, 1.676, 7.298], [5.26, 8.228, 10.036], [5.21, 1.019, 7.579], [2.957, 10.105, 12.686], [9.996, 0.901, 23.995], [5.022, 1.915, 17.894], [9.955, 4.536, 20.335], [1.247, 3.294, 21.979], [2.999, 4.711, 22.46], [1.247, 2.049, 23.566], [8.252, 7.293, 23.57], [10.095, 5.669, 18.458], [6.499, 4.712, 22.459], [8.301, 3.112, 19.789], [4.01, 1.714, 15.539], [8.139, 8.59, 19.814], [5.888, 8.929, 15.362], [3.048, 0.834, 17.303], [0.952, 6.979, 19.217], [8.258, 8.543, 21.987], [6.516, 9.852, 20.319], [1.248, 5.822, 22.179], [9.999, 9.957, 22.473], [1.25, 8.543, 21.986], [1.286, 3.099, 19.88], [6.415, 7.329, 19.977], [10.002, 8.59, 23.949], [2.998, 8.592, 23.943], [8.248, 2.046, 23.565], [2.996, 3.344, 23.935], [2.888, 2.022, 19.232], [6.699, 5.825, 18.662], [9.997, 3.342, 23.94], [4.747, 0.573, 22.176], [9.955, 9.488, 20.262], [0.989, 4.15, 18.239], [5.076, 4.515, 18.155], [3.049, 9.576, 20.405], [4.777, 8.615, 19.883], [4.498, 8.273, 16.673], [4.75, 5.826, 22.172], [3.11, 7.061, 15.934], [6.496, 3.343, 23.93], [3.049, 4.39, 20.287], [2.996, 9.96, 22.469], [8.715, 4.282, 14.152], [3.003, 6.149, 23.988], [6.498, 4.515, 20.311], [8.25, 0.57, 22.18], [1.47, 10.072, 18.19], [3.827, 7.46, 18.62], [1.464, 1.672, 16.438], [2.998, 0.903, 23.991], [7.98, 1.924, 18.1], [1.246, 0.571, 22.182], [4.745, 3.299, 21.976], [6.498, 9.96, 22.468], [8.268, 4.55, 18.296], [6.5, 6.149, 23.987], [7.988, 9.715, 18.152], [8.254, 3.294, 21.978], [8.25, 5.822, 22.176], [6.509, 0.668, 18.623], [4.715, 3.184, 19.732], [4.746, 2.049, 23.56], [4.751, 7.296, 23.566], [9.999, 6.147, 23.992], [10.0, 4.709, 22.464], [3.346, 9.806, 16.046], [1.25, 7.294, 23.571], [8.558, 7.074, 18.569], [6.501, 8.591, 23.94], [6.428, 2.005, 20.118], [4.749, 8.548, 21.984], [6.496, 0.903, 23.989], [1.292, 8.831, 19.735], [9.955, 0.792, 17.484], [0.203, 4.455, 14.145], [4.939, 9.792, 18.207], [8.044, 5.872, 14.993], [5.264, 3.337, 16.147], [2.14, 2.772, 14.413], [7.256, 2.784, 14.929], [0.26, 6.207, 16.654], [1.167, 6.603, 14.689], [8.534, 0.406, 15.545], [6.124, 6.925, 17.089], [10.056, 2.779, 11.497], [3.35, 4.289, 15.68], [6.909, 6.478, 11.223], [7.919, 8.03, 15.842], [7.121, 0.521, 13.312], [9.271, 2.179, 13.604], [4.626, 0.039, 14.022], [10.092, 2.002, 19.641], [2.822, 5.538, 17.698]]}, "structure_after_r2SCAN": {"cell_angstrom": [10.5, 10.5, 29.0], "elements": "O O O Si O O Si O O Si Si Si O O Si Si O Si O Si O Si Si Si O O Si O Si O O O Si Si O O Si O O Si O O Si O O O O O O O O O O Si O Si Si O O Si O O O O O O O O Si O O O O O O O Hf Hf Hf Hf Hf Hf O Hf O Hf O O O O Hf O Hf O O O Hf O O Hf O O O O O O Hf Hf O O O O Hf Hf O O O O O O O O O O Hf O O O O O Hf Hf Hf Hf O Hf O Hf O O O O O Hf Nd O O O Dy Nd O O Nd O O Dy O O Nd O O Nd O Nd", "tags": "10010000100000111011110111110010001010000100001011110011000110000111010121122221211111121222112222112211111121212121211121222121221122221212122111111111111111111111", "positions_angstrom": [[0.537, 9.573, 11.843], [1.394, 6.51, 7.263], [8.62, 4.161, 5.005], [0.518, 6.221, 10.664], [8.257, 10.079, 8.545], [5.277, 7.773, 5.477], [3.845, 8.242, 6.045], [9.301, 0.424, 6.444], [6.78, 10.404, 10.611], [4.896, 7.31, 8.756], [1.675, 0.043, 8.631], [8.517, 4.153, 8.133], [9.757, 8.275, 7.177], [2.667, 0.768, 7.594], [7.693, 0.796, 9.577], [7.312, 4.883, 11.005], [4.45, 2.302, 12.697], [6.628, 7.547, 6.331], [4.26, 5.961, 9.434], [1.81, 0.088, 11.705], [4.29, 2.385, 9.937], [8.207, 1.358, 14.205], [4.367, 3.67, 6.048], [7.278, 9.86, 12.018], [8.588, 8.975, 12.156], [0.282, 4.665, 10.589], [5.71, 7.518, 11.424], [10.367, 6.978, 11.988], [2.022, 5.938, 5.88], [6.277, 7.185, 7.898], [8.859, 1.337, 10.529], [3.202, 4.806, 5.914], [3.911, 0.792, 6.583], [8.727, 9.536, 7.095], [6.694, 2.037, 9.113], [3.847, 7.892, 7.649], [10.081, 8.507, 12.548], [3.892, 2.138, 5.625], [4.679, 3.568, 7.637], [0.535, 7.675, 7.983], [0.061, 2.708, 6.174], [5.974, 3.995, 11.159], [7.195, 4.681, 5.676], [7.486, 8.92, 6.263], [1.434, 8.998, 8.227], [0.747, 5.16, 5.163], [10.22, 8.294, 14.142], [3.81, 9.864, 5.802], [0.013, 7.069, 9.381], [8.363, 4.364, 12.133], [4.445, 6.68, 11.992], [1.384, 1.61, 12.114], [7.202, 4.192, 7.214], [10.064, 4.243, 5.825], [6.091, 8.762, 12.39], [3.537, 5.847, 10.905], [5.148, 2.332, 8.566], [7.341, 6.294, 5.614], [0.371, 0.977, 8.43], [4.567, 3.157, 11.357], [2.204, 0.111, 10.126], [2.702, 7.331, 5.291], [9.688, 4.899, 7.276], [8.979, 2.593, 8.25], [5.714, 4.137, 5.198], [2.106, 6.559, 10.915], [3.403, 4.33, 11.424], [8.087, 4.721, 9.581], [9.943, 1.676, 7.298], [5.244, 8.221, 10.032], [5.21, 1.019, 7.579], [2.978, 9.996, 12.596], [10.184, 0.774, 23.498], [5.223, 1.836, 17.464], [10.134, 4.404, 19.847], [1.435, 3.168, 21.482], [3.187, 4.585, 21.964], [1.435, 1.922, 23.07], [8.44, 7.167, 23.074], [10.281, 5.521, 17.985], [6.687, 4.586, 21.963], [8.487, 2.983, 19.305], [4.011, 1.635, 15.258], [8.313, 8.434, 19.336], [6.056, 8.971, 15.041], [3.151, 0.686, 16.924], [1.146, 6.785, 18.801], [8.446, 8.416, 21.491], [6.714, 9.72, 19.833], [1.436, 5.695, 21.683], [10.187, 9.831, 21.976], [1.438, 8.417, 21.49], [1.483, 2.972, 19.393], [6.593, 7.191, 19.474], [10.19, 8.463, 23.453], [3.186, 8.465, 23.446], [8.436, 1.92, 23.068], [3.184, 3.218, 23.439], [3.072, 1.866, 18.799], [6.881, 5.698, 18.144], [10.185, 3.216, 23.444], [4.935, 0.447, 21.68], [10.139, 9.344, 19.744], [1.183, 4.013, 17.764], [5.201, 4.442, 17.666], [3.233, 9.445, 19.924], [4.957, 8.491, 19.395], [4.646, 8.159, 16.226], [4.938, 5.699, 21.675], [3.283, 6.958, 15.451], [6.684, 3.216, 23.434], [3.236, 4.269, 19.791], [3.184, 9.833, 21.973], [8.88, 4.242, 14.053], [3.191, 6.022, 23.492], [6.683, 4.389, 19.8], [8.438, 0.443, 21.684], [1.628, 9.86, 17.743], [3.957, 7.362, 18.155], [1.499, 1.517, 16.129], [3.186, 0.777, 23.495], [8.198, 1.759, 17.687], [1.434, 0.445, 21.685], [4.933, 3.173, 21.48], [6.686, 9.834, 21.972], [8.453, 4.403, 17.791], [6.688, 6.023, 23.491], [8.14, 9.53, 17.659], [8.442, 3.168, 21.482], [8.438, 5.696, 21.68], [6.678, 0.565, 18.159], [4.909, 3.083, 19.243], [4.934, 1.923, 23.064], [4.939, 7.169, 23.07], [10.187, 6.021, 23.496], [10.188, 4.583, 21.968], [3.481, 9.694, 15.634], [1.438, 7.168, 23.075], [8.75, 6.939, 18.068], [6.689, 8.465, 23.444], [6.61, 1.874, 19.672], [4.937, 8.421, 21.488], [6.684, 0.776, 23.493], [1.488, 8.638, 19.289], [10.134, 0.558, 17.179], [0.369, 4.368, 13.842], [5.095, 9.694, 17.759], [8.315, 5.886, 14.794], [5.287, 3.28, 15.694], [2.128, 2.679, 14.206], [7.394, 2.724, 14.755], [0.58, 6.064, 16.267], [1.33, 6.53, 14.287], [8.706, 0.281, 15.27], [6.282, 6.85, 16.634], [10.135, 2.75, 11.396], [3.388, 4.236, 15.3], [6.936, 6.464, 11.213], [8.071, 8.095, 15.56], [7.176, 0.541, 13.152], [9.415, 2.122, 13.446], [4.719, 0.025, 13.784], [10.297, 1.865, 19.19], [2.933, 5.472, 17.247]]}, "notes_on_the_results": {"known_limit": "Where our DFT code holds a lanthanide's 4f shell in the core, it uses pslibrary's PAW files with an added f projector. That projector was set by agreement with VASP, so a repeat in VASP isn't wholly independent. "}, "run_times": ["melt and quench of 2 cells with the learned potential PET-MAD, 64 runs (164 atoms): 2,217 to 6,336 s each on 4 vCPUs (AMD EPYC, Intel Xeon).", "r²SCAN relaxation in our DFT code, 128 runs (164 atoms): 153 to 1,060 s each on 16 vCPUs (AMD EPYC, Intel Xeon).", "HSE06 single point in our DFT code, 4 runs (164 atoms): 430 to 1,171 s each on 16 vCPUs (AMD EPYC, Intel Xeon)."]}